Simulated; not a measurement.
{"formula": "AgMnCl5", "space_group": "Cc", "property": "Bader charges", "method": {"name": "r²SCAN+U+rVV10 (U = 1.7 eV on Mn), with Bader's analysis of the density", "program": "our DFT code", "known_error": "In our tests on over 100 crystals, our DFT code's and VASP's mean charges of an element differed by 0.01 e in the median, and by about 0.3 e at most, in perchlorates, where our DFT code's match a calculation with all the electrons."}, "notes": ["Sites are numbered by element in the order of the structure's list, and are given only where an element's atoms differ by 0.05 e or more.", "A Bader charge is not an oxidation state: in a salt it's usually smaller, and in an alloy it also counts how the atoms share the space.", "Our own script averages the atoms' charges, and gives any maximum of the density on a bond between two like atoms of a non-metal or metalloid to those atoms.", "The remaining notes are on the crystal's structure and ground state.", "r²SCAN+U+rVV10 can choose the wrong magnetic order, or give one to a crystal that really has none."], "caution": "The crystal's structure or ground state is in some doubt; see the notes after the results.", "values": {"mean_charges_e": {"Ag": 0.85, "Mn": 1.59, "Cl": -0.49}, "charges_of_unlike_sites_e": {"Cl1": -0.48, "Cl2": -0.46, "Cl3": -0.44, "Cl4": -0.52, "Cl5": -0.55}, "mean_basin_volumes_Å3": {"Ag": 17.4, "Mn": 9.8, "Cl": 27.3}}, "structure": {"cell": {"a": 9.43, "b": 7.898, "c": 9.382, "beta": 110.25}, "sites": [["Ag", "4a", 0, 0.0393, 0], ["Mn", "4a", 0.2267, 0.2484, 0.7617], ["Cl", "4a", 0.088, 0.3094, 0.9148], ["Cl", "4a", 0.1793, 0.0392, 0.2657], ["Cl", "4a", 0.2819, 0.4663, 0.263], ["Cl", "4a", 0.368, 0.1915, 0.6192], ["Cl", "4a", 0.4755, 0.2319, 0.0233]], "relaxed_in": "r²SCAN+U+rVV10 (U = 1.7 eV on Mn)", "starting_structure": "a calculated one from the Alexandria database"}, "ground_state": {"method": "r²SCAN+U+rVV10", "program": "our DFT code", "energy_above_hull_meV_per_atom": 37, "magnetic_order": "antiferromagnetic"}, "notes_on_the_results": {"notes": ["The remaining notes are on the crystal's structure and ground state.", "The crystal's relaxation moved far from the starting structure.", "The crystal's relaxation began in space group C2/c with 14 atoms in the primitive cell, and didn't keep that symmetry.", "The crystal has moments on Ag, which has no U, and in our tests on such compounds the gap in r²SCAN+U+rVV10 was typically a third of HSE06's."]}, "run_times": {"this_property": ["Our DFT code, r²SCAN+U+rVV10 single point with Bader charges (14 atoms, 128 k-points, spin-polarised): 1.7 min on 16 vCPUs (Intel Xeon)."]}}